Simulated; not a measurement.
{"formula": "RbCeO(AsO4)", "space_group": "C2/c", "property": "Bader charges", "method": {"name": "r²SCAN, with Bader's analysis of the density", "program": "our DFT code", "known_error": "In our tests on over 100 crystals, our DFT code's and VASP's mean charges of an element differed by 0.01 e in the median, and by about 0.3 e at most, in perchlorates, where our DFT code's match a calculation with all the electrons."}, "notes": ["Sites are numbered by element in the order of the structure's list, and are given only where an element's atoms differ by 0.05 e or more.", "A Bader charge is not an oxidation state: in a salt it's usually smaller, and in an alloy it also counts how the atoms share the space.", "Our own script averages the atoms' charges, and gives any maximum of the density on a bond between two like atoms of a non-metal or metalloid to those atoms.", "The remaining notes are on the crystal's structure and ground state.", "The gap in r²SCAN is typically 20 to 30% too narrow, by our tests."], "values": {"mean_charges_e": {"Rb": 0.87, "Ce": 2.45, "As": 2.83, "O": -1.23}, "charges_of_unlike_sites_e": {"O1": -1.11, "O2": -1.26, "O3": -1.26}, "mean_basin_volumes_Å3": {"Rb": 25.2, "Ce": 16.4, "As": 8.1, "O": 17.4}}, "structure": {"cell": {"a": 7.494, "b": 10.059, "c": 7.986, "beta": 114.49}, "sites": [["Rb", "4e", 0, 0.3351, 0.25], ["Ce", "4a", 0, 0, 0], ["As", "4e", 0, 0.6876, 0.25], ["O", "4e", 0, 0.0617, 0.25], ["O", "8f", 0.0847, 0.2149, 0.625], ["O", "8f", 0.1808, 0.4125, 0.8933]], "relaxed_in": "r²SCAN", "starting_structure": "a calculated one from the Alexandria database"}, "ground_state": {"method": "r²SCAN", "program": "our DFT code", "energy_above_hull_meV_per_atom": 16, "magnetic_order": "none"}, "run_times": {"this_property": ["Our DFT code, r²SCAN single point with Bader charges (16 atoms, 160 k-points): 10 s on 16 vCPUs (AMD EPYC)."]}}